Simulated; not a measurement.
{"formula": "Mg4Sc3Si8O24", "space_group": "P2", "property": "Bader charges", "method": {"name": "r²SCAN, with Bader's analysis of the density", "program": "our DFT code", "known_error": "In our tests on over 100 crystals, our DFT code's and VASP's mean charges of an element differed by 0.01 e in the median, and by about 0.3 e at most, in perchlorates, where our DFT code's match a calculation with all the electrons."}, "notes": ["Sites are numbered by element in the order of the structure's list, and are given only where an element's atoms differ by 0.05 e or more.", "A Bader charge is not an oxidation state: in a salt it's usually smaller, and in an alloy it also counts how the atoms share the space.", "Our own script averages the atoms' charges, and gives any maximum of the density on a bond between two like atoms of a non-metal or metalloid to those atoms.", "Electrons between the atoms, as in an electride, count as an atom's unless the density has a maximum there.", "The remaining notes are on the crystal's structure and ground state.", "Without a U, r²SCAN can turn an insulating oxide or halide with moments into a metal.", "r²SCAN can give a metal moments that are too large, or that the real one lacks, and can choose the wrong order."], "caution": "The crystal's structure or ground state is in some doubt; see the notes after the results.", "values": {"mean_charges_e": {"Mg": 1.77, "Sc": 2.01, "Si": 3.33, "O": -1.66}, "charges_of_unlike_sites_e": {"Sc1": 2.08, "Sc2": 1.92, "Sc3": 2.02, "O1": -1.71, "O2": -1.71, "O3": -1.56, "O4": -1.66, "O5": -1.64, "O6": -1.68, "O7": -1.57, "O8": -1.63, "O9": -1.63, "O10": -1.67, "O11": -1.7, "O12": -1.71}, "mean_basin_volumes_Å3": {"Mg": 5.0, "Sc": 9.0, "Si": 2.8, "O": 15.7}}, "structure": {"cell": {"a": 5.381, "b": 8.882, "c": 9.347, "beta": 90.52}, "sites": [["Mg", "1a", 0, 0, 0], ["Mg", "1a", 0, 0.3635, 0], ["Mg", "1b", 0, 0.876, 0.5], ["Mg", "1c", 0.5, 0.8363, 0], ["Sc", "1b", 0, 0.4865, 0.5], ["Sc", "1c", 0.5, 0.1947, 0], ["Sc", "1d", 0.5, 0.6894, 0.5], ["Si", "2e", 0.1668, 0.1893, 0.7094], ["Si", "2e", 0.1773, 0.6949, 0.7968], ["Si", "2e", 0.3173, 0.518, 0.204], ["Si", "2e", 0.3332, 0.0117, 0.2946], ["O", "2e", 0.0473, 0.5862, 0.1445], ["O", "2e", 0.0653, 0.0828, 0.3505], ["O", "2e", 0.1473, 0.3551, 0.6489], ["O", "2e", 0.154, 0.1881, 0.8845], ["O", "2e", 0.1622, 0.7015, 0.623], ["O", "2e", 0.1829, 0.8509, 0.8804], ["O", "2e", 0.3195, 0.5235, 0.375], ["O", "2e", 0.3184, 0.362, 0.1176], ["O", "2e", 0.3182, 0.8543, 0.379], ["O", "2e", 0.3287, 0.0024, 0.1202], ["O", "2e", 0.4206, 0.105, 0.6572], ["O", "2e", 0.4523, 0.6268, 0.8506]], "relaxed_in": "r²SCAN", "starting_structure": "a calculated one from the Alexandria database"}, "ground_state": {"method": "r²SCAN", "program": "our DFT code", "energy_above_hull_meV_per_atom": 79, "magnetic_order": "ferrimagnetic", "kind_of_order_is_decided_in_this_method": false}, "notes_on_the_results": {"notes": ["The remaining notes are on the crystal's structure and ground state.", "The magnetic order is undecided, since the lowest states are too close to rank with confidence.", "The ground state's Fermi level lies about 0.2 eV above a gap of about 5.5 eV, with 1 electron between them for every 39 atoms. A functional without exact exchange, or a high symmetry, can spread out a carrier that the real crystal traps."]}, "run_times": {"this_property": ["Our DFT code, r²SCAN single point with Bader charges (39 atoms, 192 k-points, spin-polarised): 5.0 min on 16 vCPUs (AMD EPYC)."]}}